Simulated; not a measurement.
{"formula": "LaPd3Si", "space_group": "P4mm", "property": "Bader charges", "method": {"name": "r²SCAN, with Bader's analysis of the density", "program": "our DFT code", "known_error": "In our tests on over 100 crystals, our DFT code's and VASP's mean charges of an element differed by 0.01 e in the median, and by about 0.3 e at most, in perchlorates, where our DFT code's match a calculation with all the electrons."}, "notes": ["Sites are numbered by element in the order of the structure's list, and are given only where an element's atoms differ by 0.05 e or more.", "A Bader charge is not an oxidation state: in a salt it's usually smaller, and in an alloy it also counts how the atoms share the space.", "Our own script averages the atoms' charges, and gives any maximum of the density on a bond between two like atoms of a non-metal or metalloid to those atoms.", "Electrons between the atoms, as in an electride, count as an atom's unless the density has a maximum there."], "values": {"mean_charges_e": {"La": 1.66, "Pd": -0.76, "Si": 0.62}, "charges_of_unlike_sites_e": {"Pd1": -0.86, "Pd2": -0.71}, "mean_basin_volumes_Å3": {"La": 20.8, "Pd": 20.1, "Si": 12.9}}, "structure": {"cell": {"a": 4.207, "c": 5.318}, "sites": [["La", "1a", 0, 0, 0], ["Pd", "1b", 0.5, 0.5, 0.1469], ["Pd", "2c", 0.5, 0, 0.4909], ["Si", "1b", 0.5, 0.5, 0.7044]], "relaxed_in": "r²SCAN", "starting_structure": "a calculated one, made by putting other elements into a structure from the Materials Project or the Crystallography Open Database and relaxing it with the learned potential PET-OMat"}, "ground_state": {"method": "r²SCAN", "program": "our DFT code", "energy_above_hull_meV_per_atom": 0, "magnetic_order": "none"}, "run_times": {"this_property": ["Our DFT code, r²SCAN single point with Bader charges (5 atoms, 972 k-points): 19 s on 4 vCPUs (AMD EPYC)."]}}